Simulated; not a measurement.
{"formula": "LaPdAuIn", "space_group": "R3m", "property": "electric field gradients and quadrupole couplings", "method": {"name": "r²SCAN", "program": "our DFT code", "known_error": "These runs use's own PAW data, which differ from the ground state's."}, "notes": ["The gradients are for atoms at rest. Vzz is the tensor's principal value of largest size. A coupling is the size of eQVzz/h, for the isotope's tabulated quadrupole moment Q (Stone, IAEA, INDC(NDS)-0833, 2021).", "Spin–orbit coupling is left out, which can move the gradients at and beside Au and In. In our tests it moved some heavy elements' by next to nothing, and Bi's in Bi₂Se₃ by over half."], "caution": "Some of these results are doubtful; see the notes after them.", "values": {"sites": {"La": {"Vzz_1e21_V_per_m2": -5.65, "asymmetry": 0.0, "isotope": "139La", "quadrupole_coupling_size_MHz": 28.1, "highest_NQR_line_MHz": 6.03}, "Pd": {"Vzz_1e21_V_per_m2": 12.0, "asymmetry": 0.0, "isotope": "105Pd", "quadrupole_coupling_size_MHz": 192, "highest_NQR_line_MHz": 57.6}, "Au": {"Vzz_1e21_V_per_m2": 12.4, "asymmetry": 0.0, "Vzz_axis": "along c (towards a neighbouring La)", "isotope": "197Au", "quadrupole_coupling_size_MHz": 164, "highest_NQR_line_MHz": 81.8}, "In": {"Vzz_1e21_V_per_m2": 17.0, "asymmetry": 0.0, "isotope": "115In", "quadrupole_coupling_size_MHz": 316, "highest_NQR_line_MHz": 52.7}}}, "structure": {"cell": {"a": 4.751, "c": 14.229}, "sites": [["La", "3a", 0, 0, 0], ["Pd", "3a", 0, 0, 0.2071], ["Au", "3a", 0, 0, 0.7791], ["In", "3a", 0, 0, 0.5183]], "relaxed_in": "r²SCAN", "starting_structure": "a calculated one from the Alexandria database"}, "ground_state": {"method": "r²SCAN", "program": "our DFT code", "energy_above_hull_meV_per_atom": 44, "magnetic_order": "none"}, "notes_on_the_results": {"notes": ["By Löwdin's projections in our DFT code, Au's d orbitals hold 9.60 electrons, and dxy + dx²−y² − (dxz + dyz)/2 − dz² is −0.01, with z along the axis of Vzz. These counts move charge from anions to cations, so they compare only between sites with like neighbours, and to about 0.03 electron. A positive imbalance makes Vzz more positive, but uneven p orbitals, which aren't counted, often outweigh it.", "The gradient at Pd is what is left of large parts that cancel. In our repeats of gradients over 0.3 × 10²¹ V/m² that passed our other checks, our DFT code's and VASP's sizes differed by over a quarter at 3 of 36 sites of Pd.", "The gradient at Au is less sure than the known error says. Those of linear gold(I) were 11 to 38% too small, and those of square-planar gold(III) up to 1.9 mm/s off, most of all where the measured one is near zero.", "At La, Pd and In, a coarser mesh of k-points may change the gradient by up to a quarter, or by 0.04 × 10²¹ V/m² where it is small."]}, "run_times": {"this_property": ["Our DFT code, r²SCAN single point with electric field gradients (4 atoms, 12,096 k-points): 2.1 min on 4 vCPUs (Intel Xeon).", "Our DFT code, r²SCAN single point with electric field gradients on a coarser k-mesh as a check (4 atoms, 17×17×17 k-mesh): 76 s on 4 vCPUs (Intel Xeon).", "Our DFT code, r²SCAN single point (4 atoms, 14×14×14 k-mesh): 46 s on 4 vCPUs (AMD EPYC).", "Together these used 17 vCPU-minutes."]}}